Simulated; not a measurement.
{"formula": "Li4(OH)3Cl", "space_group": "P2_1/m", "property": "Seebeck coefficient against doping and temperature", "of": {"carriers": "electrons"}, "method": {"name": "Boltzmann equation at a constant relaxation time, on r²SCAN's bands with spin–orbit coupling", "program": "The DFT code and BoltzTraP2 26.3.1", "known_error": "In our only tests with gaps over 1 eV in r²SCAN, on three oxides and TiCoSb, whose gaps reach 2.2 eV, it fell short of all 14 measured coefficients, typically by a third."}, "notes": ["BoltzTraP2 interpolated the bands from 133 k-points that symmetry leaves distinct, and misses further points near the edges by about 1 meV.", "Each mass is that of one parabolic band with as many electrons and the same conductivity or Seebeck coefficient.", "The values without an axis are for grains of all orientations side by side. In so low a symmetry the axes are the conductivity's principal ones, which are found anew at each doping and temperature.", "While one sign of carrier conducts, the coefficient depends on how the relaxation time changes with energy, and not on its length. The second set of values has scattering in proportion to the density of states, which in doped crystals missed measurements by more, nearly always falling short, and sometimes had the wrong sign.", "The highest power factor is sought among the dopings of 10¹⁷ to 10²¹ per cm³ that give the coefficient the carriers' own sign, and leave the Fermi level within 0.5 eV of the gap.", "Doping only moves the Fermi level in the static crystal's bands, which is crude at 10²¹ per cm³. Phonon drag and polarons are left out, and whether the crystal can be so doped or so heated isn't calculated.", "The remaining notes are on the crystal's structure and ground state.", "The gap in r²SCAN is typically 20 to 30% too narrow, by our tests."], "caution": "Some of these results are doubtful; see the notes after them.", "values": {"net_doping_per_cm3": [1e+18, 1e+19, 1e+20, 1e+21], "seebeck_coefficient_microvolt_per_K": {"300 K": [-430, -237, -82, null], "600 K": [-520, -324, -144, null], "900 K": [-574, -377, -190, null]}, "seebeck_coefficient_with_scattering_by_density_of_states_microvolt_per_K": {"300 K": [-380, -193, -55, null], "600 K": [-471, -276, -105, null], "900 K": [-523, -327, -144, null]}, "seebeck_coefficient_by_axis_microvolt_per_K": {"best conducting": {"300 K": [-431, -238, -83, null], "600 K": [-522, -325, -146, null], "900 K": [-576, -379, -191, null]}, "second": {"300 K": [-430, -237, -82, null], "600 K": [-520, -323, -143, null], "900 K": [-572, -375, -190, null]}, "third": {"300 K": [-430, -237, -82, null], "600 K": [-520, -324, -144, null], "900 K": [-574, -377, -187, null]}}, "conductivity_over_relaxation_time_1e18_per_ohm_m_s": {"300 K": [0.045, 0.45, 4.4, null], "600 K": [0.044, 0.44, 4.3, null], "900 K": [0.043, 0.43, 4.2, null]}, "conductivity_over_relaxation_time_by_axis_1e18_per_ohm_m_s": {"best conducting": {"300 K": [0.051, 0.51, 5.0, null], "600 K": [0.05, 0.5, 4.9, null], "900 K": [0.049, 0.49, 4.8, null]}, "second": {"300 K": [0.043, 0.43, 4.1, null], "600 K": [0.041, 0.41, 4.0, null], "900 K": [0.04, 0.4, 3.9, null]}, "third": {"300 K": [0.042, 0.42, 4.1, null], "600 K": [0.041, 0.41, 4.0, null], "900 K": [0.04, 0.4, 3.9, null]}}, "fermi_level_above_the_conduction_band_bottom_eV": {"300 K": [-0.06, 0.0, 0.12, null], "600 K": [-0.18, -0.06, 0.1, null], "900 K": [-0.32, -0.14, 0.07, null]}, "conductivity_mass_in_electron_masses": {"300 K": [0.62, 0.62, 0.64, null], "600 K": [0.64, 0.64, 0.66, null], "900 K": [0.66, 0.66, 0.67, null]}, "seebeck_mass_in_electron_masses": {"300 K": [0.61, 0.61, 0.62, null], "600 K": [0.62, 0.62, 0.62, null], "900 K": [0.62, 0.62, 0.63, null]}, "highest_power_factor_over_relaxation_time_1e10_W_per_m_K2_s": {"300 K": 3.3, "600 K": 9.0, "900 K": 16}, "doping_at_that_power_factor_per_cm3": {"300 K": 4e+19, "600 K": 1e+20, "900 K": 2e+20}, "seebeck_coefficient_at_that_power_factor_microvolt_per_K": {"300 K": -130, "600 K": -132, "900 K": -134}, "gap_of_these_bands_eV": 5.38}, "structure": {"cell": {"a": 5.345, "b": 7.342, "c": 6.177, "beta": 93.39}, "sites": [["Li", "2e", 0.0696, 0.25, 0.419], ["Li", "2e", 0.3933, 0.25, 0.1693], ["Li", "4f", 0.3516, 0.5162, 0.6435], ["O", "2e", 0.751, 0.25, 0.2483], ["O", "4f", 0.2864, 0.0499, 0.3443], ["H", "2e", 0.8361, 0.25, 0.115], ["H", "4f", 0.187, 0.5384, 0.2625], ["Cl", "2e", 0.1733, 0.25, 0.8207]], "relaxed_in": "r²SCAN", "starting_structure": "a calculated one from the Materials Project"}, "ground_state": {"method": "r²SCAN", "program": "dft", "energy_above_hull_meV_per_atom": 0, "magnetic_order": "none"}, "notes_on_the_results": {"notes": ["The bands have a gap of 5.38 eV, against a gap of 5.38 eV without spin–orbit coupling.", "Within 0.3 eV of their bottom, the conduction bands have minima at Γ (one valley).", "A null Seebeck coefficient at one doping is where the Fermi level would lie over 0.5 eV beyond the gap, which wasn't calculated."]}, "run_times": {"this_property": ["r²SCAN+SOC single point with band energies, 3 runs (22 atoms, 45 k-points): from 14 s (bands at 53 k-points) to 17 s (bands at 64 k-points) on 16 vCPUs (AMD EPYC), summing to 46 s.", "BoltzTraP2, band interpolation and Boltzmann transport (22 atoms, 14 bands, 133 irreducible k-points): 6 s on 4 vCPUs (AMD EPYC).", "BoltzTraP2, band interpolation and search for valleys (22 atoms, 14 bands, 133 irreducible k-points): 3 s on 4 vCPUs (AMD EPYC).", "Together these used 13 vCPU-minutes."]}}